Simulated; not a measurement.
{"formula": "K2HgS2", "space_group": "Pbcm", "property": "relaxed structure and formation energy", "method": {"name": "r²SCAN+rVV10", "program": "dft", "known_error": "On compounds with a large volume per atom in our tests, it missed measured formation enthalpies by 0.06 eV per atom and volumes by 1.7% on average. Its competing phases and elements may have used one too. Put on one zero, their energies agreed within 0.13 meV per atom in nine of ten, but about one magnetic run in fifty ended in another state."}, "notes": ["A learned potential took the relaxation's first steps, and DFT finished it. No distortion of lower symmetry was looked for, except any that an order of spins or orbitals brings, so the crystal may be unstable against one.", "The values with spin–orbit coupling rest on a further run, with no atom moved. All the others leave it out.", "The hull is built from a list of measured and predicted phases of these elements, in the same method. Most of those were relaxed by a learned potential and then loosely by DFT, which in a few left the potential's cell as it was.", "A label such as K1 counts that element's sites, in the structure's order.", "The gap in r²SCAN+rVV10 is typically 20 to 30% too narrow, by our tests."], "values": {"formation_energy_eV_per_atom": -1.006, "energy_above_hull_meV_per_atom": 0, "cohesive_energy_eV_per_atom": 2.75, "band_gap_eV": 2.48, "gap_is_direct": true, "least_direct_gap_eV": 2.48, "density_g_per_cm3": 3.83, "volume_Å3_per_atom": 29.72, "magnetic_order": "none", "formation_energy_with_spin_orbit_eV_per_atom": -1.014, "band_gap_with_spin_orbit_eV": 2.49, "least_direct_gap_with_spin_orbit_eV": 2.49, "dimensions_of_bonding": 3, "is_polar": false, "nearest_neighbours_Å": {"Hg–S": 2.33, "K–S": 3.07}, "neighbours": {"K1": "6 S (2 at 3.16, 2 at 3.19 and 2 at 3.32 Å) [KS₆ octahedron, angles 84 to 95°]", "K2": "5 S at 3.07 to 3.50 Å", "Hg": "2 S at 2.33 Å (175° apart)", "S1": "1 Hg at 2.33 Å and 5 K (2 at 3.16 and 3 at 3.19 Å)", "S2": "1 Hg at 2.33 Å and 6 K at 3.07 to 3.50 Å"}, "shortest_distances_of_other_pairs_Å": {"K–K": 3.45, "K–Hg": 3.6, "Hg–Hg": 3.72}, "lowest_mixture_of_other_formulas": [{"formula": "K6HgS4", "space_group": "P6_3mc", "share_of_atoms": 0.55, "formation_energy_eV_per_atom": -1.179, "structure_is_from": "the Materials Project"}, {"formula": "K2Hg3S4", "space_group": "Pbcn", "share_of_atoms": 0.45, "formation_energy_eV_per_atom": -0.7, "structure_is_from": "the Materials Project"}], "energy_above_that_mixture_meV_per_atom": -42}, "structure": {"cell": {"a": 10.752, "b": 8.008, "c": 6.903}, "sites": [["K", "4c", 0.1062, 0.25, 0], ["K", "4d", 0.3869, 0.0466, 0.25], ["Hg", "4d", 0.2134, 0.6626, 0.25], ["S", "4d", 0.1065, 0.9153, 0.25], ["S", "4d", 0.3364, 0.4237, 0.25]], "relaxed_in": "r²SCAN+rVV10", "before_relaxation": {"source": "a calculated one from the Materials Project", "space_group": "Pbcm", "cell": {"a": 10.827, "b": 8.063, "c": 7.092}, "sites": [["K", "4c", 0.1046, 0.25, 0], ["K", "4d", 0.3875, 0.0481, 0.25], ["Hg", "4d", 0.2147, 0.6634, 0.25], ["S", "4d", 0.1078, 0.9149, 0.25], ["S", "4d", 0.3354, 0.4239, 0.25]]}}, "notes_on_the_results": {"notes": ["The formation energy is relative to bcc K, solid Hg and orthorhombic S₈.", "Another structure of this formula, one from our own calculations in space group I4/mmm, lies 11 meV per atom above the crystal.", "The relaxed crystal is itself among the listed phases, one from the Materials Project, and the Materials Project or the COD lists a sample in its space group.", "No moments survive from a start with parallel spins.", "The band gap is direct, at Γ."]}, "run_times": {"relaxation_and_ground_state": ["r²SCAN+rVV10 single point, 2 runs (20 atoms): 11 s (72 k-points) and 16 s (24 k-points, spin-polarised) on 16 vCPUs.", "r²SCAN+rVV10 single point (20 atoms, 12 k-points): 12 s on 4 vCPUs (AMD EPYC).", "r²SCAN+rVV10 relaxation (20 atoms, 24 k-points, 6 steps): 14 s on 16 vCPUs (AMD EPYC).", "r²SCAN+rVV10 single point with band energies (20 atoms, 24 k-points, bands at 54 k-points): 16 s on 16 vCPUs (AMD EPYC).", "r²SCAN+rVV10 single point with band energies (20 atoms, 24 k-points, bands at 4 k-points): 16 s on 4 vCPUs (AMD EPYC).", "r²SCAN+rVV10+SOC single point with band energies (20 atoms, 12 k-points, bands at 11 k-points): 21 s on 16 vCPUs (AMD EPYC).", "Together these used 23 vCPU-minutes."]}}